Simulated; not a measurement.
{"formula": "MgCu5Au6", "space_group": "Immm", "property": "optical response and colour of a metal", "method": {"name": "r²SCAN", "program": "dft", "known_error": "In our tests on 21 metals, its reflectance near 633 nm missed the measured one by 4 percentage points in the median, but by 19 to 28 in copper, TiN and AuAl₂, and in an earlier test by 38 in VN."}, "notes": ["The spectrum is that of independent particles, without local fields or spin–orbit coupling. The free electrons' damping isn't calculated, but taken as 0.1 eV. The transitions between bands are smeared by 0.1 eV, and their lifetimes, which would smooth peaks and dips, are left out.", "A reflectance is a flat surface's at normal incidence, and the colour is that of its mirror reflection in daylight. They and ε are means over polarisations. The film is free-standing and has that mean ε, and the sunlight is AM1.5G. The sphere is far smaller than the wavelength, and a value for a range is a mean over photon energy. The dip is the lowest clear local minimum from 390 to 750 nm, and its place is only rough.", "r²SCAN puts the filled d bands of Cu and Au too high, so any transitions from them begin too low, in a true metal by some tenths of an eV.", "The lowest plasmon is taken as the first energy at which ε₁ rises through zero with an ε₂ under 2, or under 5 if that zero is sharp."], "structure": {"cell": {"a": 4.147, "b": 6.939, "c": 12.446}, "sites": [["Mg", "2a", 0, 0, 0], ["Cu", "2d", 0.5, 0, 0.5], ["Cu", "4i", 0, 0, 0.3292], ["Cu", "4j", 0.5, 0, 0.1629], ["Au", "4h", 0, 0.2381, 0.5], ["Au", "8l", 0, 0.256, 0.1684]], "relaxed_in": "r²SCAN", "starting_structure": "a calculated one from the Alexandria database"}, "values": {"unscreened_plasma_energy_of_free_electrons_eV": 7.99, "least_unscreened_plasma_energy_over_polarisations_eV": 7.61, "polarisation_of_plasmon_and_onset": "none, as they are those of the mean ε", "lowest_plasmon_eV": null, "interband_onset_eV": null, "reflectance_percent": {"450 nm": 50, "550 nm": 64, "633 nm": 79, "650 nm": 82}, "permittivity_at_633_nm": {"ε1": -11, "ε2": 5.5}, "dip_in_reflectance": {"wavelength_nm": 420, "reflectance_percent": 48}, "interband_ε2": {"0.5 eV": 43, "0.75 eV": 17, "1 eV": 10, "1.25 eV": 5.3, "1.5 eV": 3.3, "2 eV": 5.0, "3 eV": 8.8, "5 eV": 4.6}, "plasmonic_quality_−ε1/ε2_at_633_nm": 2.1, "colour_CIELAB": {"L*": 85, "a*": 5, "b*": 14, "C*": 15}, "sunlight_absorbed_by_an_opaque_piece_percent": 20, "daylight_through_a_10_nm_film_percent": 45, "width_of_hyperbolic_range_eV": 0.0, "absorption_of_a_small_sphere_in_water_um2_per_um3": {"400 to 700 nm": 28, "700 to 1350 nm": 1.2}, "mean_interband_ε2_from_800_to_2500_nm": 12}, "ground_state": {"method": "r²SCAN", "program": "dft", "energy_above_hull_meV_per_atom": 20, "magnetic_order": "none"}, "notes_on_the_results": {"notes": ["The free electrons' plasma energy is 7.99 eV (8.1 along a, 7.6 along b and 8.2 along c). The mean ε₁ first rises through zero at 7.58 eV, but with an ε₂ of 3.2 that is too damped to count as a plasmon. With such a loss a zero counts only if its width is under a fifth of its energy, and this one's width is more than that energy. The mean ε has no plasmon up to 23 eV.", "Up to 8 eV, the mean ε₂ of the transitions between bands has a local peak of 9.0 at 3.0 eV. It is already over 1 at 0.3 eV, the lowest energy that is looked at, so no onset is given.", "At 633 nm, depending on the polarisation, it reflects 81% along a, 76% along b and 80% along c, a contrast of 6 points by the unrounded values.", "The absorption of a small sphere of it in water has no strong, clear peak between 0.5 and 5 eV, but rises to 83 μm² per μm³ by 5 eV. The sphere's plasmon needs ε₁ near −3.5 and a small ε₂.", "From 5.30 eV to 6.40 eV, ε₁ is negative for one polarisation and positive for another, and that is the widest of several such stretches. But to count as hyperbolic it has to be larger in size than ε₂ in both, and no such range is 0.05 eV wide. Within that stretch it comes nearest at 5.52 eV, where ε is −0.29 + 4.5i along a, 0.24 + 4.5i along b and −0.39 + 4.6i along c."]}, "run_times": {"this_property": ["r²SCAN single point with independent-particle optics (12 atoms, 432 k-points, 168 bands, k·p interpolation between the k-points): 3.1 min on 4 vCPUs (AMD EPYC)."]}}